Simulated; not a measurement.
{"material": "amorphous In₀.₆Y₀.₄O₀.₉₁N₀.₃₉ on GaAs", "family": "amorphous insulators on silicon, germanium and other cubic channels", "design": {"channel": "GaAs", "host": "In", "guest": "Y", "share": 0.4, "nitrogen": 0.3}, "what": "one periodic stack of amorphous In₀.₆Y₀.₄O₀.₉₁N₀.₃₉ and GaAs(001), with two interfaces", "formula": "Ga48In37Y25As40N28O63", "method": "A stack is periodic, with two abrupt interfaces on GaAs(001), and has no native oxide, interlayer, hydrogen or fixed charge. Both of the channel's faces end in Ga. The insulator has just enough extra anions to take the electrons of the faces' cut bonds. The insulator was melted and quenched between the faces by the learned potential PET-MAD, with every mass set to 25 u, under restraints that keep the channel whole, its back bonds free of anions, the anions apart and the film unpolarised. Then r²SCAN relaxed it for up to about eight steps at one k-point, with the channel's inner planes held, and lined up the two sides by the potentials at their atoms. The insulator's edges are medians over 6 cells of the glass alone, which PET-MAD quenched and r²SCAN relaxed. They are from PBE0 with 1/ε∞ of exact exchange, in one snapshot of PET-MAD's zero-point and 300 K vibrations. The channel's edges are HSE06's at r²SCAN's lattice, with the valence edge raised as spin–orbit coupling raises r²SCAN's. The code is our DFT code, but for the channel's lattice and spin–orbit shift and the glass's ε∞, which are VASP's.", "check_against_measurements": {"summary": "This method failed its check, against internal photoemission from one group on 12 channels and photoemission from seven groups on silicon. Between channels, a change in the insulator's conduction edge over the channel's valence edge was 0.68 eV off (root mean square), where 0.5 was allowed and predicting no change gives 0.70. A change of insulator was 0.69 eV off for electrons, against 0.64, and 0.87 for holes, against 0.92. Without silica, both were about twice as far off as predicting no change. Against internal photoemission, the conduction edges of insulators other than silica lay 0.5 eV too low on silicon, on average, and 0.5 eV too high on germanium. Barriers for holes were 0.7 eV too high on average, and Al₂O₃'s and HfO₂'s on silicon 0.9 to 2.3 eV too high. Nine of the alloy channels weren't compared, SiGe among them. The channel's gap, which the barrier for electrons subtracts, is unchecked, as are the density, the permittivity and the bonds.", "properties": {}}, "caveats": ["The potential feels no long-range field, and it sets where the ions near the interface end up, and so the interface's dipole. Melting eight pairs again in r²SCAN moved their mean barriers by up to 0.7 eV, and the standard errors leave that out.", "A stack has a gap if r²SCAN gives it over 0.3 eV at its one k-point. The others are averaged in, and the mean is unsound if they are the majority.", "By our own rule, a cell is partly crystallised if its cations' strongest Bragg peak is over half a perfect crystal's. Glassy ones have 0.15 to 0.4 of it, and some lie between.", "The hybrid's gaps of these glasses can miss those of real films by about 2 eV either way. Silica's is 9.9 eV against a measured 8.9 (Afanas'ev and Stesmans, 2000)."], "this_stack": {"electron_barrier_ev": -0.709, "hole_barrier_ev": 1.71, "r2scan_gap_at_one_k_point_ev": 0.567}, "mean_of_all_stacks": {"electron_barrier_ev": -0.629, "hole_barrier_ev": 1.632, "percent_with_a_gap": 80.0}, "partly_crystallised": false, "strongest_bragg_peak_of_the_cations": 0.197, "mean_atom_of_the_channel_faces": {"bonds_to_insulator_anions": 1.875, "bonds_to_insulator_cations": 0.062, "bonds_along_the_face": 0.0, "share_with_under_four_bonds": 0.188}, "largest_force_left_ev_angstrom": 0.043, "quench_ps": 14.1, "structure_from_learned_potential": {"lattice_angstrom": [[11.336, 0.0, 0.0], [0.0, 11.336, 0.0], [0.0, 0.0, 34.638]], "sites_fractional": [["Ga", 0.0198, 0.0124, 0.4029], ["Ga", 0.2363, 0.2293, 0.4046], ["Ga", 0.0053, 0.5049, 0.4075], ["Ga", 0.3162, 0.7399, 0.4203], ["Ga", 0.4936, 0.9781, 0.4115], ["Ga", 0.7762, 0.2959, 0.409], ["Ga", 0.4577, 0.4554, 0.4149], ["Ga", 0.7754, 0.8012, 0.4125], ["As", 0.1259, 0.3762, 0.3668], ["As", 0.3815, 0.1174, 0.3686], ["As", 0.1411, 0.8629, 0.3717], ["As", 0.3852, 0.6146, 0.3699], ["As", 0.6206, 0.3818, 0.3708], ["As", 0.8764, 0.1372, 0.3694], ["As", 0.6313, 0.8816, 0.3677], ["As", 0.877, 0.6412, 0.3725], ["Ga", 0.0001, 0.2536, 0.3264], ["Ga", 0.2496, 0.995, 0.3285], ["Ga", 0.0063, 0.7562, 0.329], ["Ga", 0.2508, 0.5012, 0.3272], ["Ga", 0.5022, 0.249, 0.3283], ["Ga", 0.7542, 0.008, 0.3274], ["Ga", 0.5056, 0.7493, 0.3281], ["Ga", 0.7506, 0.5097, 0.3299], ["As", 0.125, 0.125, 0.2864], ["As", 0.375, 0.375, 0.2864], ["As", 0.125, 0.625, 0.2864], ["As", 0.375, 0.875, 0.2864], ["As", 0.625, 0.125, 0.2864], ["As", 0.875, 0.375, 0.2864], ["As", 0.625, 0.625, 0.2864], ["As", 0.875, 0.875, 0.2864], ["Ga", 0.0, 0.0, 0.2455], ["Ga", 0.25, 0.25, 0.2455], ["Ga", 0.0, 0.5, 0.2455], ["Ga", 0.25, 0.75, 0.2455], ["Ga", 0.5, 0.0, 0.2455], ["Ga", 0.75, 0.25, 0.2455], ["Ga", 0.5, 0.5, 0.2455], ["Ga", 0.75, 0.75, 0.2455], ["As", 0.125, 0.375, 0.2046], ["As", 0.375, 0.125, 0.2046], ["As", 0.125, 0.875, 0.2046], ["As", 0.375, 0.625, 0.2046], ["As", 0.625, 0.375, 0.2046], ["As", 0.875, 0.125, 0.2046], ["As", 0.625, 0.875, 0.2046], ["As", 0.875, 0.625, 0.2046], ["Ga", 0.0, 0.25, 0.1636], ["Ga", 0.25, 0.0, 0.1636], ["Ga", 0.0, 0.75, 0.1636], ["Ga", 0.25, 0.5, 0.1636], ["Ga", 0.5, 0.25, 0.1636], ["Ga", 0.75, 0.0, 0.1636], ["Ga", 0.5, 0.75, 0.1636], ["Ga", 0.75, 0.5, 0.1636], ["As", 0.125, 0.125, 0.1227], ["As", 0.375, 0.375, 0.1227], ["As", 0.125, 0.625, 0.1227], ["As", 0.375, 0.875, 0.1227], ["As", 0.625, 0.125, 0.1227], ["As", 0.875, 0.375, 0.1227], ["As", 0.625, 0.625, 0.1227], ["As", 0.875, 0.875, 0.1227], ["Ga", 0.0026, 0.9996, 0.0801], ["Ga", 0.2515, 0.2471, 0.0804], ["Ga", 0.0019, 0.4933, 0.0818], ["Ga", 0.2523, 0.748, 0.0817], ["Ga", 0.5032, 0.0028, 0.0811], ["Ga", 0.7557, 0.2487, 0.0768], ["Ga", 0.5027, 0.5011, 0.0807], ["Ga", 0.7476, 0.7531, 0.0833], ["As", 0.1182, 0.3632, 0.0373], ["As", 0.3873, 0.1309, 0.0391], ["As", 0.1402, 0.8773, 0.0392], ["As", 0.3824, 0.6356, 0.0387], ["As", 0.6274, 0.3859, 0.0357], ["As", 0.8854, 0.1089, 0.0321], ["As", 0.6376, 0.8856, 0.0412], ["As", 0.8727, 0.6239, 0.0451], ["Ga", 0.0513, 0.1873, 0.9915], ["Ga", 0.2805, 0.9959, 0.9964], ["Ga", 0.9792, 0.7711, 0.0102], ["Ga", 0.282, 0.4691, 0.0102], ["Ga", 0.4833, 0.2821, 0.9943], ["Ga", 0.7854, 0.9488, 0.989], ["Ga", 0.512, 0.7767, 0.9981], ["Ga", 0.7186, 0.554, 0.9994], ["Y", 0.1475, 0.6851, 0.7909], ["O", 0.9733, 0.8211, 0.6737], ["O", 0.7069, 0.8273, 0.647], ["In", 0.8224, 0.6865, 0.6707], ["In", 0.3431, 0.0187, 0.6741], ["O", 0.9008, 0.3875, 0.4275], ["In", 0.8309, 0.2, 0.8395], ["In", 0.6878, 0.4482, 0.6888], ["N", 0.787, 0.2863, 0.7868], ["In", 0.8479, 0.9454, 0.6402], ["N", 0.8562, 0.6396, 0.6071], ["Y", 0.7314, 0.0938, 0.4799], ["O", 0.2404, 0.8606, 0.7999], ["N", 0.9122, 0.316, 0.5997], ["In", 0.3154, 0.8033, 0.9235], ["Y", 0.239, 0.306, 0.648], ["O", 0.3038, 0.6418, 0.7413], ["O", 0.2263, 0.1101, 0.8355], ["In", 0.7604, 0.6711, 0.5021], ["O", 0.986, 0.8305, 0.7904], ["N", 0.8672, 0.5069, 0.6867], ["N", 0.4074, 0.8965, 0.9693], ["N", 0.4249, 0.2991, 0.7847], ["In", 0.5338, 0.0292, 0.9391], ["N", 0.2854, 0.1768, 0.6998], ["Y", 0.2661, 0.5781, 0.5975], ["N", 0.1991, 0.9333, 0.8945], ["O", 0.9954, 0.2296, 0.9434], ["In", 0.2564, 0.9791, 0.4628], ["In", 0.6099, 0.3488, 0.7814], ["Y", 0.9503, 0.4312, 0.7536], ["O", 0.552, 0.2135, 0.9517], ["O", 0.7786, 0.4847, 0.5029], ["O", 0.628, 0.6762, 0.9749], ["In", 0.3157, 0.8487, 0.5744], ["In", 0.8835, 0.7267, 0.8305], ["O", 0.0576, 0.5526, 0.4567], ["Y", 0.4042, 0.5128, 0.7761], ["Y", 0.5364, 0.8797, 0.4995], ["N", 0.9371, 0.7226, 0.513], ["N", 0.6739, 0.3118, 0.6463], ["Y", 0.2449, 0.2983, 0.8197], ["Y", 0.1567, 0.6807, 0.5003], ["O", 0.7013, 0.2645, 0.4548], ["In", 0.5188, 0.3996, 0.6211], ["In", 0.122, 0.7975, 0.6397], ["O", 0.8148, 0.5293, 0.9573], ["Y", 0.131, 0.1378, 0.902], ["N", 0.474, 0.4344, 0.881], ["N", 0.1933, 0.3264, 0.8845], ["O", 0.693, 0.7748, 0.4578], ["Y", 0.4, 0.8209, 0.7652], ["O", 0.6051, 0.1491, 0.7164], ["Y", 0.1343, 0.5231, 0.8745], ["Y", 0.8806, 0.2162, 0.6578], ["O", 0.9187, 0.2629, 0.7169], ["N", 0.3619, 0.3787, 0.9763], ["O", 0.0645, 0.681, 0.8464], ["N", 0.5778, 0.4852, 0.7351], ["In", 0.6805, 0.6017, 0.5857], ["Y", 0.3707, 0.1576, 0.557], ["O", 0.8893, 0.9188, 0.4293], ["In", 0.9501, 0.4827, 0.6302], ["In", 0.9632, 0.753, 0.5722], ["In", 0.1774, 0.5602, 0.7045], ["O", 0.2396, 0.674, 0.6615], ["O", 0.2395, 0.5143, 0.8163], ["O", 0.4934, 0.484, 0.4682], ["In", 0.4269, 0.1657, 0.7424], ["O", 0.1745, 0.0951, 0.9692], ["In", 0.339, 0.3811, 0.9173], ["O", 0.1892, 0.664, 0.9181], ["O", 0.2329, 0.9466, 0.6282], ["O", 0.4338, 0.7511, 0.6118], ["Y", 0.3652, 0.9706, 0.8529], ["Y", 0.6152, 0.3633, 0.5035], ["In", 0.9548, 0.8871, 0.4858], ["Y", 0.5834, 0.8973, 0.5999], ["O", 0.8286, 0.0392, 0.6917], ["N", 0.8875, 0.8078, 0.8865], ["N", 0.7073, 0.9734, 0.9421], ["N", 0.7416, 0.0846, 0.6107], ["O", 0.6918, 0.9501, 0.529], ["N", 0.393, 0.8744, 0.4399], ["In", 0.8306, 0.0406, 0.558], ["O", 0.6192, 0.4272, 0.5692], ["In", 0.8273, 0.9805, 0.8966], ["In", 0.0689, 0.8021, 0.8971], ["O", 0.5289, 0.7578, 0.7176], ["Y", 0.0939, 0.9899, 0.8106], ["In", 0.1089, 0.2038, 0.7257], ["N", 0.1386, 0.11, 0.4334], ["In", 0.7798, 0.1573, 0.7425], ["O", 0.7126, 0.6196, 0.8841], ["N", 0.1552, 0.7406, 0.5796], ["O", 0.6047, 0.5687, 0.6417], ["In", 0.569, 0.2753, 0.8914], ["In", 0.071, 0.3373, 0.5684], ["In", 0.7859, 0.7093, 0.9323], ["O", 0.0673, 0.1681, 0.656], ["O", 0.3542, 0.7882, 0.5182], ["O", 0.369, 0.4781, 0.6438], ["N", 0.5102, 0.9848, 0.6506], ["O", 0.4389, 0.7912, 0.8796], ["O", 0.4722, 0.1018, 0.8865], ["O", 0.4865, 0.9479, 0.8046], ["O", 0.7256, 0.0528, 0.8518], ["O", 0.1319, 0.8499, 0.4745], ["O", 0.4486, 0.9752, 0.5587], ["In", 0.9432, 0.4324, 0.4854], ["In", 0.0972, 0.0629, 0.608], ["O", 0.7085, 0.7682, 0.815], ["O", 0.5698, 0.0238, 0.457], ["Y", 0.2947, 0.3983, 0.4891], ["N", 0.0914, 0.3386, 0.5077], ["O", 0.0445, 0.0452, 0.7526], ["O", 0.4833, 0.6732, 0.7972], ["O", 0.1974, 0.2004, 0.5865], ["O", 0.7492, 0.9826, 0.7608], ["O", 0.2941, 0.5411, 0.5341], ["N", 0.7516, 0.3125, 0.8814], ["In", 0.6619, 0.9406, 0.8121], ["N", 0.1286, 0.4547, 0.6116], ["Y", 0.6243, 0.9217, 0.7055], ["Y", 0.4502, 0.6582, 0.6702], ["O", 0.4255, 0.2977, 0.5195], ["O", 0.4278, 0.2371, 0.6159], ["In", 0.5849, 0.1511, 0.6509], ["O", 0.097, 0.3105, 0.7772], ["O", 0.2421, 0.0849, 0.5125], ["O", 0.9701, 0.0882, 0.8629], ["O", 0.1422, 0.387, 0.6969], ["O", 0.7009, 0.2073, 0.5311], ["O", 0.6235, 0.5028, 0.8159], ["O", 0.2989, 0.6298, 0.4603], ["N", 0.6018, 0.6938, 0.5366], ["O", 0.4265, 0.978, 0.7284], ["In", 0.4426, 0.6261, 0.5077], ["In", 0.0777, 0.158, 0.4915], ["Y", 0.5346, 0.6238, 0.8608], ["N", 0.8902, 0.827, 0.9709], ["Y", 0.8801, 0.3752, 0.927], ["Y", 0.9179, 0.8978, 0.7355], ["O", 0.7732, 0.7662, 0.7238], ["O", 0.9516, 0.4717, 0.8804], ["O", 0.3353, 0.3453, 0.4296], ["N", 0.9234, 0.0626, 0.5042], ["In", 0.7807, 0.4783, 0.8495], ["N", 0.965, 0.9403, 0.5921], ["In", 0.7386, 0.2804, 0.5852], ["O", 0.0518, 0.5967, 0.745], ["O", 0.855, 0.562, 0.7984], ["Y", 0.6673, 0.6475, 0.7664]]}, "structure_after_r2scan": {"lattice_angstrom": [[11.336, 0.0, 0.0], [0.0, 11.336, 0.0], [0.0, 0.0, 34.638]], "sites_fractional": [["Ga", 0.0127, 0.0101, 0.4035], ["Ga", 0.228, 0.2263, 0.4045], ["Ga", 0.9981, 0.5007, 0.4077], ["Ga", 0.3036, 0.7421, 0.4184], ["Ga", 0.4854, 0.9774, 0.4118], ["Ga", 0.769, 0.2926, 0.4092], ["Ga", 0.447, 0.4526, 0.4151], ["Ga", 0.7675, 0.8006, 0.4125], ["As", 0.1213, 0.3754, 0.3668], ["As", 0.377, 0.1175, 0.3689], ["As", 0.136, 0.8617, 0.3719], ["As", 0.3817, 0.6132, 0.3699], ["As", 0.6146, 0.3813, 0.3713], ["As", 0.8716, 0.1353, 0.3696], ["As", 0.6249, 0.8819, 0.3678], ["As", 0.8718, 0.6397, 0.3731], ["Ga", 0.9973, 0.2513, 0.3264], ["Ga", 0.248, 0.9934, 0.3285], ["Ga", 0.0026, 0.7525, 0.329], ["Ga", 0.2493, 0.4998, 0.3272], ["Ga", 0.5004, 0.2481, 0.3284], ["Ga", 0.7516, 0.0054, 0.3274], ["Ga", 0.5032, 0.7471, 0.3281], ["Ga", 0.748, 0.5072, 0.33], ["As", 0.125, 0.125, 0.2864], ["As", 0.375, 0.375, 0.2864], ["As", 0.125, 0.625, 0.2864], ["As", 0.375, 0.875, 0.2864], ["As", 0.625, 0.125, 0.2864], ["As", 0.875, 0.375, 0.2864], ["As", 0.625, 0.625, 0.2864], ["As", 0.875, 0.875, 0.2864], ["Ga", 0.0, 0.0, 0.2455], ["Ga", 0.25, 0.25, 0.2455], ["Ga", 0.0, 0.5, 0.2455], ["Ga", 0.25, 0.75, 0.2455], ["Ga", 0.5, 0.0, 0.2455], ["Ga", 0.75, 0.25, 0.2455], ["Ga", 0.5, 0.5, 0.2455], ["Ga", 0.75, 0.75, 0.2455], ["As", 0.125, 0.375, 0.2046], ["As", 0.375, 0.125, 0.2046], ["As", 0.125, 0.875, 0.2046], ["As", 0.375, 0.625, 0.2046], ["As", 0.625, 0.375, 0.2046], ["As", 0.875, 0.125, 0.2046], ["As", 0.625, 0.875, 0.2046], ["As", 0.875, 0.625, 0.2046], ["Ga", 0.0, 0.25, 0.1636], ["Ga", 0.25, 0.0, 0.1636], ["Ga", 0.0, 0.75, 0.1636], ["Ga", 0.25, 0.5, 0.1636], ["Ga", 0.5, 0.25, 0.1636], ["Ga", 0.75, 0.0, 0.1636], ["Ga", 0.5, 0.75, 0.1636], ["Ga", 0.75, 0.5, 0.1636], ["As", 0.125, 0.125, 0.1227], ["As", 0.375, 0.375, 0.1227], ["As", 0.125, 0.625, 0.1227], ["As", 0.375, 0.875, 0.1227], ["As", 0.625, 0.125, 0.1227], ["As", 0.875, 0.375, 0.1227], ["As", 0.625, 0.625, 0.1227], ["As", 0.875, 0.875, 0.1227], ["Ga", 0.0012, 0.9991, 0.0801], ["Ga", 0.2503, 0.2472, 0.0804], ["Ga", 0.0012, 0.4929, 0.0819], ["Ga", 0.2512, 0.7483, 0.0819], ["Ga", 0.5018, 0.0032, 0.0812], ["Ga", 0.7558, 0.247, 0.0771], ["Ga", 0.5021, 0.5001, 0.0808], ["Ga", 0.7479, 0.7522, 0.0832], ["As", 0.1134, 0.3607, 0.0372], ["As", 0.3828, 0.1283, 0.039], ["As", 0.1352, 0.8739, 0.0391], ["As", 0.3795, 0.6336, 0.0393], ["As", 0.624, 0.3809, 0.0361], ["As", 0.8793, 0.106, 0.0326], ["As", 0.6328, 0.8824, 0.0415], ["As", 0.8684, 0.6186, 0.0448], ["Ga", 0.0447, 0.1843, 0.9922], ["Ga", 0.2731, 0.992, 0.9968], ["Ga", 0.9717, 0.7683, 0.0102], ["Ga", 0.277, 0.4679, 0.0112], ["Ga", 0.4769, 0.2788, 0.9948], ["Ga", 0.7768, 0.9438, 0.9893], ["Ga", 0.5048, 0.7731, 0.9985], ["Ga", 0.7105, 0.5492, 0.9999], ["Y", 0.126, 0.6761, 0.7919], ["O", 0.9566, 0.8107, 0.6745], ["O", 0.6887, 0.8187, 0.647], ["In", 0.8029, 0.6775, 0.6708], ["In", 0.3278, 0.0136, 0.6736], ["O", 0.894, 0.3835, 0.4275], ["In", 0.8108, 0.1881, 0.8403], ["In", 0.6693, 0.4393, 0.6889], ["N", 0.7674, 0.274, 0.7875], ["In", 0.8312, 0.9351, 0.6411], ["N", 0.8397, 0.6327, 0.6072], ["Y", 0.7201, 0.0922, 0.4807], ["O", 0.219, 0.8512, 0.7999], ["N", 0.8954, 0.3073, 0.5996], ["In", 0.3016, 0.7958, 0.9245], ["Y", 0.2222, 0.2992, 0.6486], ["O", 0.2813, 0.6324, 0.7432], ["O", 0.2071, 0.0997, 0.8358], ["In", 0.7453, 0.6663, 0.502], ["O", 0.965, 0.8214, 0.7915], ["N", 0.849, 0.4984, 0.6865], ["N", 0.3981, 0.8904, 0.9699], ["N", 0.4061, 0.2889, 0.7856], ["In", 0.5204, 0.0218, 0.9394], ["N", 0.2676, 0.1692, 0.7003], ["Y", 0.2471, 0.5696, 0.5967], ["N", 0.1838, 0.9241, 0.8963], ["O", 0.9823, 0.2219, 0.9444], ["In", 0.2471, 0.9758, 0.4629], ["In", 0.591, 0.3388, 0.782], ["Y", 0.9318, 0.4203, 0.7546], ["O", 0.5383, 0.206, 0.9518], ["O", 0.7652, 0.4803, 0.503], ["O", 0.6209, 0.6717, 0.9755], ["In", 0.3002, 0.8415, 0.5738], ["In", 0.8633, 0.7153, 0.8321], ["O", 0.0488, 0.5465, 0.4573], ["Y", 0.3826, 0.5036, 0.7773], ["Y", 0.5251, 0.8748, 0.4988], ["N", 0.9231, 0.7166, 0.5124], ["N", 0.6553, 0.3037, 0.6459], ["Y", 0.2266, 0.2885, 0.8209], ["Y", 0.1439, 0.6773, 0.4984], ["O", 0.6952, 0.2623, 0.4555], ["In", 0.5021, 0.3921, 0.6203], ["In", 0.1044, 0.7904, 0.6394], ["O", 0.8046, 0.5216, 0.9575], ["Y", 0.1151, 0.1289, 0.9031], ["N", 0.4563, 0.4286, 0.8819], ["N", 0.179, 0.3168, 0.8856], ["O", 0.6835, 0.7735, 0.4578], ["Y", 0.3789, 0.8112, 0.7652], ["O", 0.5862, 0.1411, 0.7169], ["Y", 0.1182, 0.5139, 0.8757], ["Y", 0.8626, 0.2064, 0.6579], ["O", 0.8988, 0.2541, 0.717], ["N", 0.3582, 0.379, 0.9772], ["O", 0.0468, 0.6717, 0.8477], ["N", 0.5611, 0.4736, 0.7357], ["In", 0.6639, 0.596, 0.5854], ["Y", 0.3549, 0.1521, 0.5571], ["O", 0.8815, 0.9172, 0.4292], ["In", 0.9308, 0.4736, 0.63], ["In", 0.9485, 0.7436, 0.5716], ["In", 0.1561, 0.5545, 0.7051], ["O", 0.221, 0.6664, 0.6621], ["O", 0.2199, 0.5042, 0.8171], ["O", 0.4796, 0.4807, 0.4684], ["In", 0.408, 0.1556, 0.7433], ["O", 0.1678, 0.0935, 0.97], ["In", 0.3229, 0.3727, 0.9189], ["O", 0.1752, 0.6553, 0.9192], ["O", 0.2161, 0.9389, 0.6292], ["O", 0.4176, 0.7435, 0.6107], ["Y", 0.3475, 0.9626, 0.8534], ["Y", 0.601, 0.3607, 0.5032], ["In", 0.9412, 0.8826, 0.4857], ["Y", 0.5683, 0.8937, 0.5992], ["O", 0.8094, 0.029, 0.6923], ["N", 0.8717, 0.7985, 0.8874], ["N", 0.6958, 0.9713, 0.9433], ["N", 0.7286, 0.0771, 0.611], ["O", 0.6777, 0.9427, 0.5311], ["N", 0.3842, 0.8732, 0.4395], ["In", 0.8194, 0.0314, 0.5589], ["O", 0.6034, 0.4217, 0.5691], ["In", 0.8127, 0.9717, 0.8972], ["In", 0.0533, 0.7934, 0.8983], ["O", 0.5071, 0.7487, 0.7172], ["Y", 0.0732, 0.9816, 0.811], ["In", 0.0901, 0.1937, 0.7258], ["N", 0.1306, 0.1076, 0.4337], ["In", 0.7617, 0.1462, 0.7429], ["O", 0.698, 0.611, 0.8843], ["N", 0.1405, 0.734, 0.5799], ["O", 0.588, 0.5615, 0.6418], ["In", 0.5504, 0.2677, 0.8918], ["In", 0.0544, 0.3288, 0.5685], ["In", 0.7743, 0.7004, 0.9327], ["O", 0.0488, 0.1598, 0.6562], ["O", 0.3421, 0.7855, 0.5175], ["O", 0.3523, 0.4718, 0.6423], ["N", 0.4949, 0.9771, 0.6509], ["O", 0.4228, 0.7833, 0.8797], ["O", 0.4551, 0.0914, 0.887], ["O", 0.4659, 0.9392, 0.8042], ["O", 0.7085, 0.039, 0.8521], ["O", 0.119, 0.8501, 0.4749], ["O", 0.4317, 0.9704, 0.5595], ["In", 0.9301, 0.4289, 0.4854], ["In", 0.0819, 0.0553, 0.6083], ["O", 0.689, 0.757, 0.8154], ["O", 0.5597, 0.0218, 0.4579], ["Y", 0.2784, 0.3923, 0.4888], ["N", 0.0773, 0.3335, 0.5081], ["O", 0.0219, 0.0364, 0.7531], ["O", 0.4643, 0.6638, 0.7972], ["O", 0.1809, 0.1934, 0.5869], ["O", 0.7286, 0.9712, 0.7609], ["O", 0.277, 0.5375, 0.5328], ["N", 0.7334, 0.3019, 0.8818], ["In", 0.6412, 0.9292, 0.8124], ["N", 0.1099, 0.4471, 0.612], ["Y", 0.605, 0.9114, 0.7058], ["Y", 0.4319, 0.6536, 0.6681], ["O", 0.4084, 0.2952, 0.5204], ["O", 0.41, 0.2294, 0.6167], ["In", 0.568, 0.1432, 0.6516], ["O", 0.0778, 0.2997, 0.7776], ["O", 0.2286, 0.0801, 0.5129], ["O", 0.9528, 0.0786, 0.8638], ["O", 0.1267, 0.3804, 0.6972], ["O", 0.6794, 0.2022, 0.5312], ["O", 0.6046, 0.4929, 0.8164], ["O", 0.2868, 0.6317, 0.4585], ["N", 0.5861, 0.6874, 0.5361], ["O", 0.4057, 0.9685, 0.7283], ["In", 0.4262, 0.6226, 0.5066], ["In", 0.0654, 0.1527, 0.4913], ["Y", 0.5186, 0.6159, 0.8614], ["N", 0.8812, 0.8224, 0.9709], ["Y", 0.8634, 0.3639, 0.9275], ["Y", 0.8974, 0.8858, 0.7364], ["O", 0.7523, 0.756, 0.7237], ["O", 0.9354, 0.4602, 0.8807], ["O", 0.3261, 0.342, 0.4299], ["N", 0.9107, 0.0575, 0.5055], ["In", 0.7622, 0.4666, 0.8502], ["N", 0.9509, 0.9294, 0.5937], ["In", 0.7215, 0.2716, 0.585], ["O", 0.03, 0.5876, 0.7457], ["O", 0.837, 0.5502, 0.7994], ["Y", 0.6479, 0.6364, 0.7671]]}, "definitions": "The barrier for holes is the channel's valence edge less the insulator's, and that for electrons is the insulator's conduction edge less the channel's. By our own rule, the glass's valence edge passes over one filled level for every 20 anions, which in oxides usually puts it 0.2 to 0.7 eV under the highest, and with nitrogen can put it further. Its conduction edge passes over up to as many empty levels that are spread over fewer than ten atoms.", "run_times": ["r²SCAN and HSE06 on the channel's crystal in our DFT code (8 atoms): 46 s on 16 vCPUs (Intel Xeon).", "melt, quench and vibrations of the glass with PET-MAD, 6 runs (115 atoms): 1,806 to 2,741 s each on 4 vCPUs (AMD EPYC).", "r²SCAN relaxation of the glass in our DFT code, 6 runs (115 atoms): 207 to 934 s each on 16 vCPUs (AMD EPYC, Intel Xeon).", "levels of the glass in our DFT code, once with HSE06 and twice with dielectric-dependent PBE0, 6 runs (115 atoms): 429 to 728 s each on 16 vCPUs (AMD EPYC, Intel Xeon).", "melt and quench of the insulator on the channel with PET-MAD, 10 runs (241 atoms): 912 to 1,546 s each on 16 vCPUs (AMD EPYC).", "r²SCAN relaxation of the stack in our DFT code, 10 runs (241 atoms): 264 to 825 s each on 16 vCPUs (AMD EPYC, Intel Xeon)."]}